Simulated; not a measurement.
{"formula": "RaZnAm2O5", "space_group": "I4/mcm", "property": "orbital make-up of the electronic states", "method": {"name": "r²SCAN, with Löwdin's projections of the states", "program": "our DFT code", "known_error": "In our tests on 61 crystals, our DFT code and VASP agreed within 0.05 eV on a centre and 1 point on a share nine times in ten, but another choice of orbitals often changes a share by 10 to 60% of itself, and typically moves a centre by 0.1 eV, or by 0.3 for an early metal's d and 0.7 for a metal's p."}, "notes": ["Our DFT code projects the states on free atoms' orbitals, made orthogonal by Löwdin's method, and our own script averages over energy, so counts and shares are approximate.", "A shell's centre is the mean energy of the middle 80% of its filled states, over all its element's atoms, and its marks are the means around their 10% and 90% points. Its count includes its share of the bonds, so a formally empty shell has one too.", "What a shell has below the lowest energy that is counted, as in the 2s bands of N, O and F, is left out, so its count can be short.", "In our tests against measurement (in arXiv:1505.05245 and arXiv:2007.11150), r²SCAN put the d states of Zn and Cd 1.6 to 3.2 eV too high.", "Energies are from the valence-band top, and states are counted down to −12 eV, or −17 for Zn 3d. A shell may have gaps between its marks, so its centre is a mean and needn't be a level. Weight in a distant band can pull a mark far out, and the centre too.", "In reality the 5f states of Am are much changed by spin–orbit coupling and by correlation, which are left out, so their figures are only a rough guide.", "The shares of the highest filled and the lowest empty state are means over any states that are degenerate with them. Those within 0.3 eV can differ, since a flatter band nearby can outweigh that state.", "The rest of the states lies in shells that aren't named, such as most elements' outer s, or in no orbital, as between the atoms. Most metals' empty p shells aren't projected on, so their neighbours' counts and shares take in part of that weight.", "The empty d shell of Ra is projected on for the shares, and not for the counts.", "The d shells of Ra and Am are wide enough to take in part of the neighbours' states, so their weight in the filled states can be too high.", "The remaining notes are on the crystal's structure and ground state.", "Nearly all the compounds of Am and Ra from which the hull is built are copies of like elements' compounds, so a missing competing phase is likelier than usual.", "A partly filled 5f shell has several states in r²SCAN, and a calculation can end in one that is up to 0.1 eV per atom above the lowest, with another gap and another ranking of the magnetic orders. In our tests against measurement, r²SCAN bound trivalent americium too weakly, by about 0.8 eV for each Am atom, and tetravalent by 0.4. So it can make americium divalent where it really isn't.", "The ground state's moments on americium are the spins alone, without the orbital moments that spin–orbit coupling brings. In trivalent americium, the usual kind, the orbital moment cancels the spin, so americium may really have no moment.", "r²SCAN puts the filled 5f levels of americium too high and the empty ones too low, so the real gap may be much wider than r²SCAN's, as it was by 1.5 to 2 eV in our tests of three dioxides.", "With spin–orbit coupling a gap in r²SCAN is usually too narrow, so it needn't be nearer the real one than the gap without.", "r²SCAN can choose the wrong magnetic order, or give one to a crystal that really has none."], "caution": "The crystal's structure or ground state is in some doubt; see the notes after the results.", "structure": {"cell": {"a": 6.754, "c": 11.73}, "sites": [["Ra", "4a", 0, 0, 0.25], ["Zn", "4b", 0, 0.5, 0.25], ["Am", "8h", 0.1765, 0.6765, 0], ["O", "4c", 0, 0, 0], ["O", "16l", 0.1443, 0.6443, 0.3693]], "relaxed_in": "r²SCAN", "starting_structure": "a guess, made by putting other elements into another crystal's structure, with its cell estimated from like compounds, by learned potentials and a fit to DFT's volumes"}, "values": {"filled_shells": {"Zn 3d": {"electrons_per_atom": 9.9, "centre_eV": -6.71, "lower_mark_eV": -7.0, "upper_mark_eV": -4.3}, "Am 6d": {"electrons_per_atom": 1.2, "centre_eV": -4.2, "lower_mark_eV": -7.4, "upper_mark_eV": -2.4}, "Am 5f": {"electrons_per_atom": 6.2, "centre_eV": -0.92, "lower_mark_eV": -2.7, "upper_mark_eV": -0.3}, "O 2p": {"electrons_per_atom": 5.0, "centre_eV": -3.56, "lower_mark_eV": -5.8, "upper_mark_eV": -2.2}}, "shares_within_0.3_eV_of_the_valence_band_top_percent": {"Am 5f": 81, "O 2p": 15, "Am 6d": 1, "the rest": 2}, "shares_within_0.3_eV_of_the_conduction_band_bottom_percent": {"Am 5f": 87, "O 2p": 9, "Am 6d": 1, "the rest": 2}, "shares_of_the_highest_filled_state_percent": {"Am 5f": 74, "O 2p": 23, "Am 6d": 1, "the rest": 1}, "shares_of_the_lowest_empty_state_percent": {"Am 5f": 91, "O 2p": 4, "Am 6d": 2, "the rest": 3}, "other_spins_edge_below_the_valence_band_top_eV": 1.9, "other_spins_edge_above_the_conduction_band_bottom_eV": 2.26, "top_and_bottom_have_opposite_spins": false}, "ground_state": {"method": "r²SCAN", "program": "our DFT code", "energy_above_hull_meV_per_atom": 45, "magnetic_order": "ferromagnetic", "kind_of_order_is_decided_in_this_method": false}, "notes_on_the_results": {"notes": ["The remaining notes are on the crystal's structure and ground state.", "Another structure of this formula, one built by analogy with a form of BaSm₂ZnO₅, in space group Pnma, lies 27 meV per atom below the crystal.", "The magnetic order is undecided, since an order that lay near or below parallel spins in rougher runs has no final run on this structure.", "The gap depends on the magnetic order: on the k-points of the final runs in r²SCAN, an order with opposed spins at +8.2 meV per Am has a gap about 0.3 eV wider than the given order's.", "A distortion to a lower symmetry shifts atoms by up to 0.06 Å, which is averaged out in the structure that is given."]}, "run_times": {"this_property": ["Our DFT code, r²SCAN single point with density of states, 2 runs (36 atoms, 75 k-points, 360-point k-mesh for the density of states, spin-polarised): 6.4 to 8.0 min each on 16 vCPUs (Intel Xeon).", "Of these, the runs added for the analysis of the shells (methods run: r²SCAN) used 2.1 vCPU-hours.", "Of these, the runs added for the analysis of the band edges (methods run: r²SCAN) used 1.7 vCPU-hours.", "A calculation may also rest on runs that weren't added for it."]}}